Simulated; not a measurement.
{"formula": "Mg3Zn9Al2", "space_group": "Immm", "property": "relaxed structure and formation energy", "method": {"name": "r²SCAN", "program": "dft", "known_error": "On alloys and other crystals with few anions or none in our tests, it missed measured formation enthalpies by 0.05 eV per atom and volumes by 1.5% on average. Its competing phases and elements may have used any of our builds. Put on one zero, their energies agreed within 0.13 meV per atom in nine of ten, but about one magnetic run in fifty ended in another state."}, "notes": ["The hull is built from a list of measured and predicted phases of these elements, in the same method. Most of those were relaxed by a learned potential and then loosely by DFT, which in a few left the potential's cell as it was.", "The states at the Fermi level are averaged over about 0.1 eV.", "A label such as Mg1 counts that element's sites, in the structure's order.", "The formation energy is relative to hcp Mg, hcp Zn and fcc Al.", "Our list of phases has no other structure of this formula, so none was compared."], "structure": {"cell": {"a": 4.18, "b": 9.138, "c": 12.098}, "sites": [["Mg", "2a", 0, 0, 0], ["Mg", "4i", 0, 0, 0.2857], ["Zn", "2d", 0.5, 0, 0.5], ["Zn", "8l", 0, 0.2797, 0.1355], ["Zn", "8l", 0, 0.3656, 0.3404], ["Al", "4h", 0, 0.1764, 0.5]], "relaxed_in": "r²SCAN", "before_relaxation": {"source": "a calculated one from the Alexandria database", "space_group": "Immm", "cell": {"a": 4.167, "b": 9.982, "c": 11.401}, "sites": [["Mg", "2a", 0, 0, 0], ["Mg", "4i", 0, 0, 0.2745], ["Zn", "2d", 0.5, 0, 0.5], ["Zn", "8l", 0, 0.2817, 0.1549], ["Zn", "8l", 0, 0.3739, 0.3712], ["Al", "4h", 0, 0.1573, 0.5]]}}, "values": {"formation_energy_eV_per_atom": -0.036, "energy_above_hull_meV_per_atom": 73, "cohesive_energy_eV_per_atom": 1.86, "band_gap_eV": 0.0, "states_at_fermi_level_per_eV_per_atom": 0.28, "unenhanced_sommerfeld_coefficient_mJ_per_K2_per_mol_of_atoms": 0.66, "density_g_per_cm3": 5.14, "volume_Å3_per_atom": 16.5, "magnetic_order": "none", "dimensions_of_bonding": 3, "is_polar": false, "nearest_neighbours_Å": {"Zn–Zn": 2.46, "Zn–Al": 2.59, "Mg–Zn": 2.86}, "neighbours": {"Mg1": "12 Zn (4 at 3.04 and 8 at 3.10 Å) and 2 Mg at 3.46 Å", "Mg2": "14 Zn at 2.86 to 3.41 Å, 2 Al at 3.05 Å and 1 Mg at 3.46 Å", "Zn1": "4 Zn at 2.60 Å, 4 Al at 2.64 Å and 4 Mg at 3.33 Å", "Zn2": "4 Zn (2 at 2.49 and 2 at 2.60 Å), 2 Al at 2.69 Å and 4 Mg (1 at 3.04, 2 at 3.05 and 1 at 3.14 Å)", "Zn3": "4 Zn (1 at 2.46, 2 at 2.49 and 1 at 2.60 Å), 1 Al at 2.59 Å and 5 Mg (2 at 2.86, 2 at 3.10 and 1 at 3.41 Å)", "Al": "8 Zn (2 at 2.59, 2 at 2.64 and 4 at 2.69 Å), 2 Mg at 3.05 Å and 1 Al at 3.22 Å"}, "lowest_mixture_of_other_formulas": [{"formula": "MgZn2", "space_group": "P6_3/mmc", "share_of_atoms": 0.459, "formation_energy_eV_per_atom": -0.165, "structure_is_from": "the Materials Project"}, {"formula": "Mg2Zn11", "space_group": "Pm-3", "share_of_atoms": 0.398, "formation_energy_eV_per_atom": -0.084, "structure_is_from": "the Materials Project"}, {"formula": "Al", "share_of_atoms": 0.143}], "energy_above_that_mixture_meV_per_atom": 73}, "notes_on_the_results": {"notes": ["DFT reaches this structure both by itself and after a learned potential has taken the relaxation's first steps. No distortion of lower symmetry was looked for, except any that an order of spins or orbitals brings, so the crystal may be unstable against one.", "No lower state came from starting with parallel spins."]}, "run_times": {"relaxation_and_ground_state": ["The learned potential PET-MAD, first guess at the structure, which DFT may not use (14 atoms): 17 s on 4 vCPUs (AMD EPYC).", "r²SCAN single point, 8 runs (14 atoms): from 10 s (135 k-points, light settings) to 32 s (135 k-points, spin-polarised, light settings) on 4 vCPUs (AMD EPYC), summing to 2.2 min.", "r²SCAN single point, 2 runs (14 atoms): 8 s (432 k-points) and 10 s (400 k-points) on 16 vCPUs (AMD EPYC).", "r²SCAN relaxation, 5 runs (14 atoms): from 8 s (81 k-points, 5 steps) to 59 s (432 k-points, 13 steps) on 16 vCPUs (AMD EPYC), summing to 1.9 min.", "r²SCAN single point with band energies (14 atoms, 288 k-points, bands at 193 k-points): 18 s on 16 vCPUs (AMD EPYC).", "Together these used 51 vCPU-minutes."]}}